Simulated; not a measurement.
{"formula": "Sr10Nb5O14N5", "space_group": "C2/m", "property": "magnetic ground state among collinear orders", "method": {"name": "r²SCAN", "program": "dft", "known_error": "On oxides and halides that come out as metals without a U in our tests, it told rightly whether a magnet has a net moment or is an antiferromagnet in 25 of 44, and gave moments to 32 of 38 that have no magnetic order. Its competing phases and elements may have used any of our builds. Put on one zero, their energies agreed within 0.13 meV per atom in nine of ten, but about one magnetic run in fifty ended in another state."}, "notes": ["The moments are spins alone, and a site's is that within a sphere whose radius is about 0.4 of its atom's shortest bond.", "A label such as Nb3 counts that element's sites, in the structure's order.", "Without a U, r²SCAN can turn an insulating oxide or halide with moments into a metal.", "r²SCAN can give a metal moments that are too large, or that the real one lacks, and can choose the wrong order."], "caution": "Some of these results are doubtful; see the notes after them.", "values": {"magnetic_order": "ferromagnetic", "kind_of_order_is_decided_in_this_method": true, "net_moment_μB_per_formula_unit": 1.0, "magnetisation_T": 0.023, "site_moments_μB": {"Nb3": 0.05}, "spin_polarisation_at_fermi_level_percent": -7, "list_of_orders": [{"order": "parallel spins", "energy_meV_per_magnetic_atom": 0}, {"order": "no moments", "energy_meV_per_magnetic_atom": 138}]}, "structure": {"cell": {"a": 12.655, "b": 12.664, "c": 8.964, "beta": 134.35}, "sites": [["Sr", "4g", 0, 0.3566, 0], ["Sr", "8j", 0.0988, 0.144, 0.4015], ["Sr", "8j", 0.2031, 0.353, 0.8015], ["Nb", "2a", 0, 0, 0], ["Nb", "4i", 0.1987, 0, 0.8007], ["Nb", "4i", 0.4003, 0, 0.6019], ["O", "4g", 0, 0.1622, 0], ["O", "4i", 0.0918, 0, 0.8885], ["O", "4i", 0.3065, 0, 0.7053], ["O", "8j", 0.0918, 0.3401, 0.4099], ["O", "8j", 0.2047, 0.1598, 0.7978], ["N", "2c", 0, 0, 0.5], ["N", "4i", 0.2063, 0, 0.2983], ["N", "4i", 0.3965, 0, 0.1095]], "relaxed_in": "r²SCAN", "starting_structure": "a calculated one from the Materials Project"}, "ground_state": {"method": "r²SCAN", "program": "dft", "energy_above_hull_meV_per_atom": 100}, "notes_on_the_results": {"notes": ["By their coarse meshes of k-points, the list's energies can be several meV off.", "The polarisation is averaged over about 0.1 eV, and is negative since it favours the minority spin.", "This is the lowest state found from eight collinear starts. The list's distances and energies, per magnetic atom, are from rougher runs with fewer k-points, on the structure relaxed from parallel spins. With the two compared states relaxed and with the full k-points, the best other state lies 99 meV per magnetic atom higher. Most of the moment lies outside the spheres of the atoms that count as magnetic, so these energies aren't couplings between those atoms' spins. The atoms that count as magnetic here are 2/5 of the Nb.", "The ground state's Fermi level lies about 1.0 eV above a gap of about 0.6 eV, with 2 electrons between them for every 34 atoms."]}}